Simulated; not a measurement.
{"material": "amorphous Si₈₄Zr₁₆ oxynitride with 29% N", "family": "silicate glasses and oxynitrides", "design": {"base": "Si", "second": "Zr", "second_percent": 16, "third": null, "third_percent": 0, "fourth": null, "fourth_percent": 0, "nitrogen": 29}, "nominal_atomic_percent": {"N": 18.44, "O": 45.15, "Si": 30.58, "Zr": 5.83}, "method": "The learned potential PET-MAD-S 1.6 cooled 6 melts of about 98 atoms (starting temperature 4000 to 4300 K) at 88 to 95 K/ps, with its pressure corrected to DFT's, to 45% of their starting temperature, and then to 300 K in a few ps. r²SCAN+rVV10 then relaxed each glass's atoms and volume at 0 K. Springs kept the hot anions from pairing. So fast a quench leaves more disorder than a real glass has, and the composition may really crystallise or unmix. VASP then calculated the cells in r²SCAN+rVV10 at one k-point, without spin. A learned potential proposes how the ions follow a strain or a field, and directions in which it slides are pinned. That can leave one cell's modulus a fifth too high. The moduli are Voigt's averages, an upper bound. Neighbours are counted within 1.32 times the cation's usual distance to its three nearest anions, and their means are over the cations. The mean bond length averages each kind of bond's median. The formation energy is from the elements' crystals and molecules, with no correction. The electrons' responses are plain r²SCAN's. The spectrum is of independent electrons on a finer mesh, with the empty bands raised by HSE06's shift. Tauc's line is fitted where α is 30,000 to 200,000 per cm, and no gap is given where it ends well below the cells' lowest transitions. The index is at 633 nm, from ε∞ in a finite field, with that spectrum's dispersion.", "check_against_measurements": {"summary": "Against measurements on dense films and bulk glasses of oxides and oxynitrides, this method's mean error, and its root-mean-square error in a change, were: density 1% low and 5% (45 cases); Young's modulus 18% low and 21% (29 cases); index 1% high and 3% (34 cases); dielectric constant κ 3% low and 37% (76 cases); Tauc gap 13% low and 23% (31 cases, and 1 with no value). Over amorphous materials of all sorts, they were 1% high and 2% for 50 bond lengths, and 1% high and 13% for 53 coordination numbers. No formation energy or thermal conductivity was compared.", "properties": {"density": {"bar": "met", "least_change_taken_as_resolved": "12%"}, "Young's modulus": {"bar": "missed, with an error in a change of 21% (23% among films), against a bar of 11% and 64% for predicting no change", "least_change_taken_as_resolved": "26%"}, "refractive index": {"bar": "missed, with an error in a change of 4.1% among films, against a bar of 3.5% and 19% for predicting no change", "least_change_taken_as_resolved": "7%"}, "dielectric constant κ": {"bar": "missed, with an error in a change of 37% (45% among films), against a bar of 15% and 90% for predicting no change", "least_change_taken_as_resolved": "57%"}, "Tauc gap": {"bar": "missed, with an error in a change of 23%, against a bar of 9% and 39% for predicting no change", "least_change_taken_as_resolved": "26%"}, "mean bond length": {"bar": "missed, with an error in a change of 2.7% among films, against a bar of 2% and 22% for predicting no change", "least_change_taken_as_resolved": "4%"}, "mean coordination number": {"bar": "missed, with an error in a change of 13% (15% among films), against a bar of 10% and 69% for predicting no change", "least_change_taken_as_resolved": "17%"}}}, "density_g_per_cm3": {"mean": 3.004, "standard_error": 0.069, "cells": 6}, "youngs_modulus_gpa": {"mean": 107.691, "standard_error": 6.044, "cells": 6}, "refractive_index": {"mean": 1.767, "standard_error": 0.019, "cells": 4}, "static_dielectric_constant": {"mean": 7.207, "standard_error": 0.342, "cells": 4}, "tauc_gap_ev": {"mean": 3.994, "standard_error": 0.172, "cells": 4}, "mean_coordination": {"mean": 4.196, "standard_error": 0.031, "cells": 6}, "mean_bond_length_angstrom": {"mean": 1.748, "standard_error": 0.005, "cells": 6}, "formation_energy_ev_per_atom": {"mean": -2.417, "standard_error": 0.008, "cells": 6}, "neighbours": {"N": {"Si": {"number": 2.444, "median_distance_angstrom": 1.723}, "Zr": {"number": 0.611, "median_distance_angstrom": 2.158}}, "O": {"Si": {"number": 1.707, "median_distance_angstrom": 1.629}, "Zr": {"number": 0.429, "median_distance_angstrom": 2.045}}, "Si": {"N": {"number": 1.467, "median_distance_angstrom": 1.723}, "O": {"number": 2.522, "median_distance_angstrom": 1.629}}, "Zr": {"N": {"number": 1.941, "median_distance_angstrom": 2.158}, "O": {"number": 3.353, "median_distance_angstrom": 2.045}}}, "spectrum": {"note": "Near and below the gap it includes the defect states that so fast a quench leaves.", "photon_energy_ev": [3.0, 3.5, 4.0, 4.5, 5.0, 5.5, 6.0, 6.5, 7.0], "epsilon_2": [0.0, 0.003, 0.006, 0.081, 0.271, 0.463, 0.811, 0.989, 1.271]}, "notes_on_the_results": {"remarks": ["HSE06's highest filled and lowest empty levels at Γ, which may be a defect's, lie 3.88, 3.33, 4.53, 4.35 eV apart in the cells. It puts the six levels on each side of the gap 1.03 eV further apart, on average, than r²SCAN does.", "Tauc's line is fitted to the cells' mean r²SCAN spectrum of independent electrons, raised by that much, where α is 30,000 to 200,000 cm⁻¹. α first reaches 10,000 cm⁻¹ at 4.55 eV and 100,000 cm⁻¹ at 5.85 eV.", "The cells' own indices are 1.762, 1.817, 1.728, 1.758, and those cells' mean density is 3.042 g/cm³."]}, "run_times": ["melt and quench on the learned potential PET-MAD-S 1.6, 6 runs (96 to 99 atoms): 6,480 to 7,630 s each on 4 vCPUs (AMD EPYC).", "r²SCAN+rVV10 relaxation in VASP, 6 runs (96 to 99 atoms): 170 to 270 s each on 16 vCPUs (AMD EPYC, Intel Xeon).", "r²SCAN response to a field in VASP, 4 runs (96 to 99 atoms): 955 to 1,835 s each on 16 vCPUs (AMD EPYC).", "r²SCAN+rVV10 force constants in VASP, 4 runs (96 to 99 atoms): 375 to 426 s each on 16 vCPUs (AMD EPYC, Intel Xeon).", "r²SCAN+rVV10 elastic constants in VASP, 6 runs (96 to 99 atoms): 556 to 1,117 s each on 16 vCPUs (AMD EPYC, Intel Xeon).", "HSE06 levels in VASP, 4 runs (96 to 99 atoms): 94 to 175 s each on 16 vCPUs (AMD EPYC, Intel Xeon).", "r²SCAN optical spectrum in VASP, 4 runs (96 to 99 atoms): 395 to 665 s each on 16 vCPUs (AMD EPYC, Intel Xeon)."]}